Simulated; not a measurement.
{"formula": "Pa2Se4Cl", "space_group": "Ima2", "property": "band gap", "method": {"name": "HSE06, without phonons or spin–orbit coupling", "program": "dft", "known_error": "We have no test on such magnets, and in our tests on four magnetic dioxides of actinides HSE06 missed the measured gap by 0.3 eV on average."}, "notes": ["HSE06's band edges were sought on its k-mesh, at points where the ground state's bands lie at or near their edges, and where its own levels pointed to a narrower gap. So a place that symmetry doesn't fix is usually taken from those bands, and is only rough.", "HSE06 with spin–orbit coupling isn't set up here for magnets.", "Spin–orbit coupling, which is left out, splits a partly filled f shell, and may change this gap markedly.", "Coordinates of k are in the reciprocal axes of the conventional cell.", "The remaining notes are on the crystal's structure and ground state.", "Few compounds of Pa have been made, so a missing competing phase is likelier than usual.", "A partly filled 5f shell has several states in r²SCAN, and a calculation can end in one that is up to 0.1 eV per atom above the lowest, with another gap and another ranking of the magnetic orders.", "r²SCAN puts the filled 5f levels of protactinium too high and the empty ones too low, which can close a gap, and then makes its magnetic order unreliable.", "r²SCAN+rVV10 can give a metal moments that are too large, or that the real one lacks, and can choose the wrong order."], "caution": "The crystal's structure or ground state is in some doubt; see the notes after the results.", "values": {"band_gap_eV": 1.14, "gap_type": "direct", "valence_top_at": "near k = (0, 0, 0.5)", "conduction_bottom_at": "near k = (0, 0, 0.5)", "least_direct_gap_eV": 1.14, "band_gap_with_spin_orbit_eV": null, "sizes_of_the_largest_moments_within_atomic_spheres_μB": {"Pa": 0.9}}, "structure": {"cell": {"a": 7.756, "b": 14.035, "c": 7.198}, "sites": [["Pa", "4a", 0, 0, 0], ["Pa", "4b", 0.25, 0.1972, 0.4105], ["Se", "4b", 0.25, 0.0024, 0.2945], ["Se", "4b", 0.25, 0.1091, 0.7684], ["Se", "8c", 0.0042, 0.2023, 0.131], ["Cl", "4b", 0.25, 0.6071, 0.3149]], "relaxed_in": "r²SCAN+rVV10", "starting_structure": "a calculated one from the Alexandria database"}, "ground_state": {"method": "r²SCAN+rVV10", "program": "dft", "energy_above_hull_meV_per_atom": 39, "band_gap_eV": 0.0, "band_gap_with_spin_orbit_eV": 0.0, "magnetic_order": "ferromagnetic", "kind_of_order_is_decided_in_this_method": false}, "notes_on_the_results": {"notes": ["Both edges belong to the majority spin.", "The valence bands are as high at the zone-boundary point k = (0, 1, 0), to within 0.01 eV.", "The structure was relaxed as a metal's, since r²SCAN+rVV10 leaves it no gap.", "The remaining notes are on the crystal's structure and ground state.", "The ground state's moments on protactinium are the spins alone, without the orbital moments that spin–orbit coupling brings. The real moments on protactinium, and their order, may be quite different, or they may vanish.", "The magnetic order is undecided, since the lowest states are too close to rank with confidence.", "Spin–orbit coupling takes the ground state's density of states at the Fermi level from 0.25 to 0.48 per eV per atom."]}, "run_times": {"this_property": ["HSE06 single point with band energies, 2 runs (14 atoms, 48 k-points, bands at 5 k-points, spin-polarised): 17 to 20 min each on 16 vCPUs (Intel Xeon).", "HSE06 single point with band energies (14 atoms, 48 k-points, bands at 5 k-points, spin-polarised): 8.4 min on 32 vCPUs (AMD EPYC).", "PBEsol+U single point, 2 runs (14 atoms, 9 k-points, spin-polarised): 14 to 40 s each on 4 vCPUs (AMD EPYC).", "PBEsol+U search for the lowest filling of the orbitals (14 atoms, 9 k-points, spin-polarised, light settings): 20 s on 4 vCPUs (AMD EPYC).", "Together these used 14 vCPU-hours."]}}